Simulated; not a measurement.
{"formula": "Ge2ON2", "space_group": "Cmc2_1", "property": "point defect", "of": {"defect": "N on O's site"}, "method": {"name": "HSE06 supercell at one k-point, with the atoms held where r²SCAN left them after a search in PBEsol, and corrected for its size, with a higher spin's energy counted from its closed shell's by a second code", "program": "VASP 6.6.1, with our DFT code for the band gap and the permittivities, our DFT code for the energy of a higher spin against its closed shell, and pydefect 0.10.1 for the correction", "known_error": "This sort of defect wasn't checked systematically, but donors' levels deeper than 0.1 eV were 0.3 eV from measured ones on average, and anion vacancies' 0.5 eV. None of those checks against measurement had a state whose energy was counted from its closed shell's by a second code, as one is here."}, "notes": ["Charges from +1 to −1 were calculated, in a supercell of 60 atoms whose images lie 9.8 Å apart. There, at one mean-value k-point, away from Γ, VASP relaxed nine defect structures with PBEsol, and then, with r²SCAN, the best at each charge that the defect held. A relaxation stops, often at its first step in the second functional, once it is predicted to gain under 4 meV more in the first or 8 meV in the second, and that gain is counted. One that runs out of steps may have up to 50 meV left. The size correction (after Kumagai and Oba) uses a static permittivity of 6.6 to 7.6 by axis.", "The remaining notes are on the crystal's structure and ground state.", "The gap in r²SCAN is typically 20 to 30% too narrow, by our tests."], "caution": "Some of these results are doubtful; see the notes after them.", "values": {"host_band_gap_eV": 4.43, "stable_charges": null, "transition_levels": [{"charges": "+1/0", "above_valence_band_eV": null, "below_conduction_band_eV": null}, {"charges": "0/-1", "above_valence_band_eV": 2.23, "below_conduction_band_eV": 2.2}]}, "structure": {"cell": {"a": 9.33, "b": 5.775, "c": 5.124}, "sites": [["Ge", "8b", 0.1751, 0.1542, 0], ["O", "4a", 0, 0.2404, 0.0817], ["N", "8b", 0.2083, 0.1283, 0.6508]], "relaxed_in": "r²SCAN", "starting_structure": "a measured one from the Crystallography Open Database"}, "ground_state": {"method": "r²SCAN", "program": "our DFT code", "energy_above_hull_meV_per_atom": 4, "magnetic_order": "none"}, "notes_on_the_results": {"notes": ["VASP then ran HSE06 on three of the defect's structures and on the perfect cell, with the atoms held. Those are the states that were stable in r²SCAN or might become so, and the hybrid hasn't tested any other charge. The valence-band top is the perfect cell's highest level, moved by r²SCAN's step from its k-point to the true top, and the gap of 4.4 eV is HSE06's by our DFT code.", "The level (0/−1) lies 2.23 eV above the valence-band top and 2.20 eV below the conduction-band bottom.", "At a charge of −1, it has 2 Ge at 1.76 Å, where O had 2 Ge at 1.76 Å. At a charge of 0, with one unpaired electron and 82% of the atoms' spin on one N, it has 2 Ge at 1.84 Å, where O had 2 Ge at 1.76 Å, and lies 0.4 Å off the site. At a charge of +1, with two unpaired electrons and 78% of the atoms' spin on one N, it has 2 Ge at 1.90 Å, where O had 2 Ge at 1.76 Å.", "Where a closed shell's last filled and first empty orbitals lay close in energy and were at least partly localised, our DFT code relaxed it in r²SCAN both without spin and as a triplet. For the charge of +1, where they lay 0.28 eV apart, the triplet was then relaxed in VASP too, and there it lies 0.60 eV lower than the closed shell, and so takes its place. Our DFT code then ran HSE06 on both spins, each held at its own structure in r²SCAN. The higher spin's energy is VASP's for the closed shell plus our DFT code's difference, and its atoms' spins are our DFT code's, by Hirshfeld's partition. In HSE06 the triplet at +1 is 1.02 eV lower than the closed shell, and takes its place. No state with opposed spins and no net moment was sought.", "At a charge of +1, HSE06 leaves a force of 0.8 eV/Å, net of any in the perfect cell, on an atom, so that state might gain up to some tenths of an eV by relaxing.", "Each charge's spin was chosen at a k-point that splits degenerate levels, and in PBEsol unless another came close there or a triplet was run as above, so a higher one may be the true one. Only the nearest neighbours are listed, so longer bonds may be left out.", "In the study in r²SCAN, the last hole at a charge of +1 is bound hardly more deeply, if at all, than one that traps itself in the perfect crystal, which gains 0.40 eV with its self-interaction avoided. So it may belong or pass to the host, and that charge may not be stable. HSE06 often makes so wide a gap too narrow, by a few tenths of an eV or, in the widest, by over 2 eV, so levels may lie further from one edge or both than is given, and one just inside the true gap may be missed.", "With two or more holes, this defect may have a lower structure than the search found, since the atoms around it can then bond or move in more ways than were tried. So the values that this is likeliest to change aren't given, and the others are for the structures that were found.", "The remaining notes are on the crystal's structure and ground state.", "Only estimates put some other structures of this formula higher, so one may still be lower. They rest partly on a stored DFT result in VASP's r²SCAN, shifted by a fit to the scale of our DFT code's r²SCAN, and partly on structures that a learned potential relaxed, and DFT didn't."]}, "run_times": {"this_property": ["Our DFT code, r²SCAN single point (10 atoms, 72 k-points): 11 s on 4 vCPUs (AMD EPYC).", "Our DFT code, HSE06 single point with band energies (10 atoms, 48 k-points, bands at 2 k-points): 41 s on 16 vCPUs (AMD EPYC).", "Our DFT code, r²SCAN single point with band energies (10 atoms, 180 k-points, bands at 4 k-points): 15 s on 4 vCPUs (AMD EPYC).", "Our DFT code, r²SCAN DFPT Γ-point phonons, permittivity and Born charges with their ground state (10 atoms, 72 k-points, further k-points of its own for the field's response): 11 s on 16 vCPUs (AMD EPYC).", "pydefect, finite-size charge corrections, 13 runs: 1 to 4 s each on 4 vCPUs, summing to 37 s.", "Our DFT code, r²SCAN relaxation of a supercell's atoms, to compare its spins, 2 runs (60 atoms, 1 k-point): 2.4 min (4 steps) and 9.9 min (spin-polarised, 8 steps) on 4 vCPUs (Intel Xeon).", "Our DFT code, HSE06 single point of a supercell, to compare its spins, 2 runs (60 atoms, 1 k-point): 1.7 min and 2.6 min (spin-polarised) on 4 vCPUs (Intel Xeon).", "Its runs, timed or not, include those on the perfect crystal, and the semilocal search for the defect's structures."]}}